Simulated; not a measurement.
{"formula": "GdAl0.375Sc0.625O3", "space_group": "Pnma", "property": "random alloy", "of": {"alloy": "GdAl1-xScxO3", "x": 0.625}, "method": {"name": "r²SCAN on a special quasirandom cell of 80 atoms, at 0 K and without the entropy of mixing; the gap is HSE06's without spin–orbit coupling, from that cell's highest filled level to its lowest empty one", "program": "The DFT code, and icet 4.0 for the arrangement"}, "notes": ["The gap is that of one small arrangement, whose outermost levels may lie on a few atoms, so it can differ in a larger cell.", "r²SCAN can choose the wrong magnetic order for an end member, or give one to a crystal that really has none.", "The distances are means over each shared site's 6 nearest atoms.", "Our list of phases has no other structure of this formula, so none was compared."], "values": {"band_gap_eV": 6.31, "mixing_energy_meV_per_atom": 24.2, "interaction_parameter_eV_per_shared_site": 0.517, "formation_energy_eV_per_atom": -3.693, "net_spin_moment_μB_per_atom": 0.0, "mean_sizes_of_spin_moments_in_atomic_spheres_μB": {"Gd": 6.85}, "density_g_per_cm3": 6.89, "volume_Å3_per_atom": 11.74, "volume_above_vegards_law_percent": 0.5, "mean_nearest_neighbour_distances_Å": {"Al–O": 1.95, "Sc–O": 2.08}}, "structure": {"cell": {"a": 5.621, "b": 7.751, "c": 5.39}, "sites": [["Gd", "4c", 0.0585, 0.25, 0.4846], [{"Al": 0.375, "Sc": 0.625}, "4a", 0, 0, 0], ["O", "4c", 0.4621, 0.25, 0.6059], ["O", "8d", 0.1993, 0.5553, 0.6983]], "relaxed_in": "r²SCAN", "starting_structure": "one between the relaxed GdAlO3 and GdScO3, both begun in the structure of GdAlO3, which is a measured one from the Crystallography Open Database"}, "ground_state": {"method": "r²SCAN", "program": "dft", "energy_above_hull_meV_per_atom": 28}, "notes_on_the_results": {"notes": ["Among measured and predicted phases the hull is of Gd3Sc2Al3O12 (Ia-3d), Gd3ScO6 (R-3) and GdScO3 (Pnma), and lies 4 meV per atom below the end members in this structure, from which the mixing energy is taken.", "The cell's spins were started in the antiferromagnetic order that was found for GdScO3. No other start was tried, so a lower state may exist, and a real alloy's spins may be disordered. The mixing energy is taken from each end member's own lowest state, which for GdAlO3 is antiferromagnetic.", "The structure is the supercell's average, in GdAlO3's symmetry, and the atoms lie up to 0.15 Å from its sites. A learned potential took the relaxation's first steps, and DFT finished it.", "The formation energy is relative to ferromagnetic hcp Gd, fcc Al, hcp Sc (ferromagnetic in r²SCAN, unlike the real metal; the moments lower it by about 40 meV per atom) and O₂ molecules."], "on_the_method": {"known_error": "In our tests on 19 crystals other than halides to which it gave over 6 eV, HSE06 missed the measured gap, mostly an edge of absorption, by 0.65 eV on average, and was usually too narrow."}}, "run_times": {"this_property": ["r²SCAN single point, 23 runs (20 atoms, spin-polarised): from 13 s (54 k-points, light settings) to 69 s (200 k-points) on 4 vCPUs, summing to 9.2 min.", "r²SCAN single point, 22 runs (spin-polarised): from 7 s (40 atoms, 3×3×3 k-mesh, light settings) to 4.8 min (80 atoms, 48 k-points) on 16 vCPUs (AMD EPYC), summing to 11 min.", "r²SCAN relaxation, 4 runs (spin-polarised): from 8 s (20 atoms, 54 k-points, 6 steps) to 2.7 min (80 atoms, 12 k-points, 5 steps) on 16 vCPUs (AMD EPYC), summing to 3.4 min.", "r²SCAN single point with band energies, 5 runs (spin-polarised): from 27 s (20 atoms, 150 k-points, bands at 4 k-points) to 7.5 min (80 atoms, 48 k-points, bands at 37 k-points) on 16 vCPUs (AMD EPYC), summing to 15 min.", "r²SCAN single point with band energies, 2 runs (20 atoms, 200 k-points, spin-polarised): 1.7 min (bands at 22 k-points) and 2.5 min (bands at 18 k-points) on 4 vCPUs (Intel Xeon Platinum 8488C).", "The learned potential PET-OMat, first guess at the structure, which DFT may not use (20 atoms): 7 s on 4 vCPUs (Intel Xeon).", "The learned potential PET-OMat, relaxations of the shaken end members, with the choice of their supercell (80 atoms): 28 s on 4 vCPUs (Intel Xeon).", "icet and the learned potential PET-OMat, search for a special quasirandom structure, and its relaxation to start DFT from (80 atoms): 30 s on 4 vCPUs (Intel Xeon).", "HSE06 single point with band energies (80 atoms, 8 k-points, bands at 2 k-points, spin-polarised): 6.5 min on 32 vCPUs (AMD EPYC).", "Together these used 12 vCPU-hours.", "Its runs, timed or not, include those on its pure end members."]}}